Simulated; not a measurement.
{"formula": "Au2SnGe", "space_group": "R-3m", "property": "optical response and colour of a metal", "method": {"name": "r²SCAN", "program": "dft", "known_error": "In our tests on 21 metals, its reflectance near 633 nm missed the measured one by 4 percentage points in the median, but by 19 to 28 in copper, TiN and AuAl₂, and in an earlier test by 38 in VN."}, "notes": ["The spectrum is that of independent particles, without local fields or spin–orbit coupling. The free electrons' damping isn't calculated, but taken as 0.1 eV. The transitions between bands are smeared by 0.1 eV, and their lifetimes, which would smooth peaks and dips, are left out.", "A reflectance is a flat surface's at normal incidence, and the colour is that of its mirror reflection in daylight. They and ε are means over polarisations. The film is free-standing and has that mean ε, and the sunlight is AM1.5G. The sphere is far smaller than the wavelength, and a value for a range is a mean over photon energy. The dip is the lowest clear local minimum from 390 to 750 nm, and its place is only rough.", "r²SCAN puts the filled d bands of Au too high, so any transitions from them begin too low, in a true metal by some tenths of an eV.", "The lowest plasmon is taken as the first energy at which ε₁ rises through zero with an ε₂ under 2, or under 5 if that zero is sharp. The strongest peak of energy loss can lie far higher. Over 8 eV ε₁ often grazes zero, so the plasmon can be many eV wide, and another zero could have counted. Its energy hasn't been tested against measurement."], "values": {"unscreened_plasma_energy_of_free_electrons_eV": 9.86, "least_unscreened_plasma_energy_over_polarisations_eV": 9.78, "polarisation_of_plasmon_and_onset": "none, as they are those of the mean ε", "lowest_plasmon_eV": 10.6, "interband_onset_eV": null, "reflectance_percent": {"450 nm": 83, "550 nm": 80, "633 nm": 80, "650 nm": 80}, "permittivity_at_633_nm": {"ε1": -25, "ε2": 21}, "dip_in_reflectance": {"wavelength_nm": 600, "reflectance_percent": 79}, "interband_ε2": {"0.5 eV": 34, "0.75 eV": 24, "1 eV": 19, "1.25 eV": 20, "1.5 eV": 22, "2 eV": 20, "3 eV": 6.3, "5 eV": 3.3}, "plasmonic_quality_−ε1/ε2_at_633_nm": 1.2, "colour_CIELAB": {"L*": 92, "a*": 0, "b*": -2, "C*": 2}, "sunlight_absorbed_by_an_opaque_piece_percent": 15, "daylight_through_a_10_nm_film_percent": 15, "width_of_hyperbolic_range_eV": 0.0, "absorption_of_a_small_sphere_in_water_um2_per_um3": {"400 to 700 nm": 7.0, "700 to 1350 nm": 1.8}, "mean_interband_ε2_from_800_to_2500_nm": 22}, "structure": {"cell": {"a": 3.977, "c": 18.498}, "sites": [["Au", "6c", 0, 0, 0.2416], ["Sn", "3a", 0, 0, 0], ["Ge", "3b", 0, 0, 0.5]], "relaxed_in": "r²SCAN", "starting_structure": "a calculated one from the Alexandria database"}, "ground_state": {"method": "r²SCAN", "program": "dft", "energy_above_hull_meV_per_atom": 96, "magnetic_order": "none"}, "notes_on_the_results": {"notes": ["The free electrons' plasma energy is 9.86 eV (9.9 across c and 9.8 along c). With the transitions between bands, the lowest plasmon lies at 10.60 eV, where the mean ε₁ rises through zero and ε₂, with the free electrons' part, is 1.2.", "Up to 8 eV, the mean ε₂ of the transitions between bands has a local peak of 3.4 at 5.3 eV. It is already over 1 at 0.3 eV, the lowest energy that is looked at, so no onset is given. A clear window, in which it stays under 1 just above the plasmon, is looked for only where the plasmon lies under 5 eV.", "At 633 nm, depending on the polarisation, it reflects 79% across c and 81% along c, a contrast of 2 points.", "The absorption of a small sphere of it in water has no strong, clear peak between 0.5 and 5 eV, but rises to 156 μm² per μm³ by 5 eV. The sphere's plasmon needs ε₁ near −3.5 and a small ε₂.", "The remaining notes are on the crystal's structure and ground state.", "The crystal's relaxation began in space group C2/m with 4 atoms in the primitive cell, and ended within 0.03 Å of the higher symmetry of space group R-3m."]}, "run_times": {"this_property": ["r²SCAN single point with independent-particle optics (4 atoms, 726 k-points, 60 bands, k·p interpolation between the k-points): 69 s on 4 vCPUs (AMD EPYC)."]}}